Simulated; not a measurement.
{"formula": "KLiWF6", "space_group": "C2/c", "property": "effective masses", "method": {"name": "r²SCAN+U without spin–orbit coupling or phonons, as the bare bands' conductivity masses, averaged over each edge's carriers at 300 K", "program": "The DFT code and BoltzTraP2 26.3.1"}, "notes": ["A carrier's mass is the harmonic mean over directions.", "The distance to the next band is the least at one k-point, among the states within 0.1 eV of the edge.", "A density-of-states mass is that of one band with both spins which would hold as many carriers.", "Spin–orbit coupling on its heavy atoms can change the masses markedly.", "The moments are held in their order, which a real crystal may have lost at 300 K. Another order, even of nearly the same energy, can halve or double a heavy mass.", "Values are capped at 50 mₑ. A heavier mass is only rough, and the interpolation's noise can make it far too light.", "These masses can depend strongly on the U, and with the same U two codes differed by a quarter in one of our tests. Real carriers in such a crystal may hop as small polarons, which are left out.", "Coordinates of k are in the reciprocal axes of the conventional cell.", "The remaining notes are on the crystal's structure and ground state.", "The gap in r²SCAN+U may be too narrow, but a U on Mo or W can also open a gap in a crystal that is really a metal.", "The magnetic orders were compared without spin–orbit coupling, which is strong on W, and can change which is lowest.", "r²SCAN+U can choose the wrong magnetic order, or give one to a crystal that really has none.", "With a U, an order of the d orbitals can distort a crystal far more than it really does."], "caution": "Some of these results are doubtful; see the notes after them.", "values": {"electron_mass_mₑ": "over 50", "electron_masses_by_direction_mₑ": {"along b": "over 50", "at 13° from the normal to the bc plane": "over 50", "at 13° from c": "over 50"}, "electron_density_of_states_mass_mₑ": 21, "effective_density_of_conduction_states_at_300_K_per_cm3": 2.5e+21, "conduction_bottom_at": "zone-boundary point k = (0, 1, 0)", "distance_to_the_next_conduction_band_of_its_spin_eV": 0.0, "distance_to_the_conduction_bottom_of_the_other_spin_eV": 1.01, "hole_mass_mₑ": 38, "hole_masses_by_direction_mₑ": {"at 3° from a": 20, "along b": 42, "at 3° from the normal to the ab plane": "over 50"}, "hole_density_of_states_mass_mₑ": 12, "effective_density_of_valence_states_at_300_K_per_cm3": 9.8e+20, "valence_top_at": "Γ", "distance_to_the_next_valence_band_of_its_spin_eV": 0.0, "distance_to_the_valence_top_of_the_other_spin_eV": "over 3"}, "structure": {"cell": {"a": 5.464, "b": 9.054, "c": 11.376, "beta": 90.94}, "sites": [["K", "4a", 0, 0, 0], ["Li", "4e", 0, 0.3215, 0.25], ["W", "4e", 0, 0.6643, 0.25], ["F", "8f", 0.137, 0.4981, 0.342], ["F", "8f", 0.1831, 0.1954, 0.8478], ["F", "8f", 0.1888, 0.1757, 0.3426]], "relaxed_in": "r²SCAN+U (U = 3 eV on W)", "starting_structure": "a calculated one from the Alexandria database"}, "ground_state": {"method": "r²SCAN+U", "program": "dft", "energy_above_hull_meV_per_atom": 19, "magnetic_order": "ferromagnetic", "kind_of_order_is_decided_in_this_method": false}, "notes_on_the_results": {"notes": ["Electrons, whose edge lies at the zone-boundary point k = (0, 1, 0): 95 mₑ along b, 140 at 13° from the normal to the bc plane and 730 at 13° from c, with a harmonic mean of 160. Their density-of-states mass, that of one band with both spins which would hold as many carriers as all their valleys do, is 21.4 mₑ. At the edge's own wavevector, the next band of its spin lies 0.01 eV higher. Among the states within 0.1 eV of the edge, that vertical distance falls to zero. The other spin's edge lies about 1.01 eV higher.", "Holes, whose edge lies at Γ: 19.5 mₑ at 3° from a, 41.8 along b and 290 at 3° from the normal to the ab plane, with a harmonic mean of 38.2. Their density-of-states mass, that of one band with both spins which would hold as many carriers as all their valleys do, is 11.5 mₑ. At the edge's own wavevector, the next band of its spin lies 0.03 eV lower. Among the states within 0.1 eV of the edge, that vertical distance falls to zero. The other spin's edge lies about 3.67 eV lower.", "A check of the slopes at some points suggests that the interpolation makes the electrons about 9% too heavy.", "A check of the slopes at some points suggests that the interpolation makes the holes about 9% too heavy.", "The remaining notes are on the crystal's structure and ground state.", "The crystal's relaxation began in space group P-31c with 18 atoms in the primitive cell, and didn't keep that symmetry.", "The lowest calculated mixture of competing phases rests on the fitted energy of W, with which that metal's compounds are usually off by 0.1 eV for each of its atoms, and seldom by over 0.3. Alloys and other metal-rich compounds of W are left out in r²SCAN+U, and one of them might lower the mixture.", "The magnetic order is undecided, since the lowest states are too close to rank with confidence."], "on_the_method": {"known_error": "We have no test on magnets or on bands as narrow as its electrons' and holes', whose masses depend strongly on the functional and the U, and whose real carriers often hop as small polarons."}}, "run_times": {"this_property": ["r²SCAN+U single point with band energies, 4 runs (18 atoms, 147 k-points, spin-polarised): from 12 s (bands at 40 k-points) to 50 s (bands at 320 k-points) on 16 vCPUs, summing to 2.0 min.", "BoltzTraP2, band interpolation and Boltzmann transport (18 atoms, 6 bands, 57 irreducible k-points): 4 s on 4 vCPUs (Intel Xeon).", "Together these used 33 vCPU-minutes."]}}